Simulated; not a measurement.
{"formula": "GdRh2Si2", "space_group": "I4/mmm", "property": "the elastic constants, and the bulk, shear and Young's moduli, in a hybrid", "method": {"name": "small strains in a hybrid, starting from the crystal as relaxed in r²SCAN0", "program": "dft", "run_in": "r²SCAN0", "in_general": "The crystal is strained slightly along each independent direction, in the hybrid that relaxed it and its own magnetic order. Each cell's atoms are relaxed on a coarse k-mesh, and r²SCAN's change of stress on a fine one corrects for that, except in a magnetic or correlated insulator, or where a strain nearly closes r²SCAN's gap. The moduli are Hill's means at 0 K. The DFT code relaxes the crystal and each strained cell's atoms, and gives the stresses. Our own scripts combine them and fit the constants.", "caveats": ["Those differ slightly, which adds to the error of any difference between the runs, and can by itself fail a check."]}, "caution": "Some of these results are doubtful; see the notes after them.", "structure": {"cell": {"a": 4.029, "c": 9.954}, "sites": [["Gd", "2a", 0, 0, 0], ["Rh", "4d", 0, 0.5, 0.25], ["Si", "4e", 0, 0, 0.375]], "relaxed_in": "r²SCAN0", "starting_structure": "a calculated one from the Materials Project"}, "values": {"bulk_modulus_in_GPa": 174, "shear_modulus_in_GPa": 119, "Young's_modulus_in_GPa": 290}, "notes_on_the_results": {"notes": ["The DFT code strained the relaxed crystal in r²SCAN0. Its largest moment is 7.20 μB. Its stresses are corrected for a coarse k-mesh by runs of r²SCAN. r²SCAN has next to no gap there, so a second coarse mesh checks that correction. With unscreened exchange a metal's shear constants may be further off.", "Elastic constants in GPa (atoms relaxed under strains of about 2%, x along a and y in the plane of a and b): C₁₁ = 326, C₁₂ = 124, C₁₃ = 97.1, C₃₃ = 286, C₄₄ = 118, C₆₆ = 158.", "A polycrystal, by Hill's mean: bulk modulus 174 GPa, shear modulus 119 GPa, Young's modulus 290 GPa, Poisson's ratio 0.22.", "With 147 k-points on the coarse mesh in place of 64, the bulk and shear moduli are 174 and 118 GPa, and single strains' stiffnesses move by up to 3%.", "Held at r²SCAN0's lattice and not its own, and with its atoms relaxed, r²SCAN gives a bulk modulus of 175 GPa and a shear modulus of 105 GPa."], "on_the_method": {"caveats": ["The DFT code strained the relaxed crystal in r²SCAN0. Its largest moment is 7.20 μB. Its stresses are corrected for a coarse k-mesh by runs of r²SCAN.", "r²SCAN has next to no gap there, so a second coarse mesh checks that correction. With unscreened exchange a metal's shear constants may be further off.", "With 147 k-points on the coarse mesh in place of 64, the bulk and shear moduli are 174 and 118 GPa, and single strains' stiffnesses move by up to 3%."]}}, "run_times": {"this_calculation": ["r²SCAN relaxation in a fixed cell for the elastic constants, 5 runs (10 atoms, 1,176 k-points, spin-polarised): from 2.1 min (3 steps) to 10 min (5 steps) on 16 vCPUs, summing to 25 min.", "r²SCAN0 relaxation in a fixed cell for the elastic constants, 5 runs (10 atoms, 64 k-points, spin-polarised): from 4.2 min (4 steps) to 13 min (5 steps) on 16 vCPUs (Intel Xeon), summing to 41 min.", "r²SCAN single point for the elastic constants, 9 runs (10 atoms, spin-polarised): from 7 s (64 k-points) to 12 s (147 k-points) on 4 vCPUs (AMD EPYC), summing to 87 s.", "r²SCAN single point for the elastic constants, 5 runs (10 atoms, 1,176 k-points, spin-polarised): 54 s to 2.1 min each on 16 vCPUs, summing to 7.4 min.", "r²SCAN0 single point for the elastic constants, 4 runs (10 atoms, 147 k-points, spin-polarised): 3.0 to 5.7 min each on 16 vCPUs (Intel Xeon), summing to 17 min.", "Together these used 24 vCPU-hours."]}}